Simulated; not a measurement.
{"formula": "K3Ce2YS6", "space_group": "C2/m", "property": "electric field gradients and quadrupole couplings", "method": {"name": "r²SCAN+rVV10", "program": "dft", "known_error": "In our tests on 74 crystals, none a known magnet or with a U, 83 quadrupole couplings lay typically 10% from the measured ones, but small ones can be far off, and in four salts with nearly degenerate d orbitals Fe's Mössbauer splittings were mostly 1.6 to 3 times too large."}, "notes": ["The gradients are for atoms at rest. Vzz is the tensor's principal value of largest size. A coupling is the size of eQVzz/h, for the isotope's tabulated quadrupole moment Q (Stone, IAEA, INDC(NDS)-0833, 2021). A site's number counts its element's sites in the structure's order.", "Spin–orbit coupling is left out, which can move the gradients at and beside Ce. In our tests it moved some heavy elements' by next to nothing, and Bi's in Bi₂Se₃ by over half.", "The gradients are those of the magnetic state, whose order, uneven filling of the orbitals or slight distortion can give a site a gradient or an asymmetry that the structure's symmetry forbids. Where it makes a site's atoms differ, the largest is given. An NQR line leaves out the hyperfine field of that order, which would split it.", "The remaining notes are on the crystal's structure and ground state.", "r²SCAN leaves the 4f electron of trivalent Ce at the Fermi level, which can make an insulator a metal. A partly filled 4f shell has several states in r²SCAN, and a calculation can end in one that is up to 0.1 eV per atom above the lowest.", "Beside the open 4f shell of trivalent Ce, Eu or Yb, the gap in r²SCAN+rVV10 usually opens at the 4f levels, and was 4 to 8 times too narrow in our tests on five oxides.", "r²SCAN+rVV10 can choose the wrong magnetic order, or give one to a crystal that really has none."], "caution": "The crystal's structure or ground state is in some doubt; see the notes after the results.", "values": {"sites": {"K1": {"Vzz_1e21_V_per_m2": -1.56, "asymmetry": 0.2, "Vzz_axis": "at 43° to its shortest bond (to S)", "isotope": "39K", "quadrupole_coupling_size_MHz": 2.28, "highest_NQR_line_MHz": 1.15}, "K2": {"Vzz_1e21_V_per_m2": -1.47, "asymmetry": 0.04, "Vzz_axis": "at 41° to its shortest bond (to S)", "isotope": "39K", "quadrupole_coupling_size_MHz": 2.15, "highest_NQR_line_MHz": 1.08}, "Ce": {"Vzz_1e21_V_per_m2": null}, "Y": {"Vzz_1e21_V_per_m2": 1.76, "asymmetry": 0.02}, "S1": {"Vzz_1e21_V_per_m2": 0.97, "asymmetry": 0.37, "isotope": "33S", "quadrupole_coupling_size_MHz": 1.62, "highest_NQR_line_MHz": 0.83}, "S2": {"Vzz_1e21_V_per_m2": 0.96, "asymmetry": 0.4, "isotope": "33S", "quadrupole_coupling_size_MHz": 1.62, "highest_NQR_line_MHz": 0.831}}}, "structure": {"cell": {"a": 7.197, "b": 12.466, "c": 7.647, "beta": 108.3}, "sites": [["K", "2a", 0, 0, 0], ["K", "4g", 0, 0.3322, 0], ["Ce", "4h", 0, 0.1666, 0.5], ["Y", "2d", 0, 0.5, 0.5], ["S", "4i", 0.2456, 0, 0.7081], ["S", "8j", 0.2313, 0.3381, 0.708]], "relaxed_in": "r²SCAN+rVV10", "starting_structure": "a calculated one from the Alexandria database"}, "ground_state": {"method": "r²SCAN+rVV10", "program": "dft", "energy_above_hull_meV_per_atom": 4, "magnetic_order": "ferromagnetic", "kind_of_order_is_decided_in_this_method": false}, "notes_on_the_results": {"notes": ["In 10²¹ V/m², Vzz comes out as +5.11 (asymmetry 0.00) at Ce. That isn't given as a value, since the f shell may be partly filled, and this calculation can't be relied on for which of its orbitals are filled.", "The remaining notes are on the crystal's structure and ground state.", "The magnetic order is undecided, since the lowest states are too close to rank with confidence.", "The gap depends on the order: in r²SCAN+rVV10 and on the same k-points, another state, with opposed spins and no net moment, has a gap that is 0.10 eV wider."]}, "run_times": {"this_property": ["r²SCAN+rVV10 single point with electric field gradients (12 atoms, 120 k-points, spin-polarised): 37 s on 16 vCPUs (Intel Xeon)."]}}